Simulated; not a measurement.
{"formula": "BaZn2Sn2", "space_group": "P4/nmm", "property": "Seebeck coefficient against doping and temperature", "of": {"carriers": "holes"}, "method": {"name": "Boltzmann equation at a constant relaxation time, on r²SCAN's bands with spin–orbit coupling", "program": "The DFT code and BoltzTraP2 26.3.1", "known_error": "In our tests on six undoped semimetals at 300 K, it had the wrong sign in four, and missed the measured coefficients by 9 to 177 μV/K. In later tests with the DFT code on ScAs and WSi₂, whose bands overlap by over 1 eV, it had the right signs, and missed their small coefficients by up to 7 μV/K. Our only test on a doped crystal whose bands overlap by over 0.1 eV in r²SCAN was Cu₃SbSe₄, which is really a semiconductor, and there it missed measured coefficients by up to 340 μV/K."}, "notes": ["Each mass is that of one parabolic band with as many holes and the same conductivity or Seebeck coefficient. Those are of the holes alone, and count the undoped crystal's own among them.", "The values without an axis are for grains of all orientations side by side.", "While one sign of carrier conducts, the coefficient depends on how the relaxation time changes with energy, and not on its length. The second set of values has scattering in proportion to the density of states, which in doped crystals missed measurements by more, nearly always falling short, and sometimes had the wrong sign. Among undoped semimetals it had the measured sign in CoSi, NbP, NbAs, TaAs and ScAs, but on r²SCAN's bands not in Fe₂VAl.", "Doping only moves the Fermi level in the static crystal's bands, which is crude at 10²¹ per cm³. Phonon drag and polarons are left out, and whether the crystal can be so doped or so heated isn't calculated."], "caution": "Some of these results are doubtful; see the notes after them.", "structure": {"origin_choice": 2, "cell": {"a": 4.765, "c": 11.27}, "sites": [["Ba", "2c", 0.25, 0.25, 0.2421], ["Zn", "2a", 0.75, 0.25, 0], ["Zn", "2c", 0.25, 0.25, 0.6346], ["Sn", "2b", 0.75, 0.25, 0.5], ["Sn", "2c", 0.25, 0.25, 0.8723]], "relaxed_in": "r²SCAN", "starting_structure": "a measured one from the Crystallography Open Database"}, "values": {"seebeck_coefficient_microvolt_per_K": null}, "ground_state": {"method": "r²SCAN", "program": "dft", "energy_above_hull_meV_per_atom": 0, "magnetic_order": "none"}, "notes_on_the_results": {"notes": ["The interpolation misses further points by about 20 meV, which is more than our check allows. So the figures are only a guide, and aren't counted as this crystal's values.", "The undoped crystal's own electrons and holes change the coefficient by 10 μV/K or more up to 10²¹ per cm³ at 300 K, up to 10²¹ at 600 K and up to 10²¹ at 900 K, and the second set's often at heavier doping and lower temperature too. Those values, of which some even have their sign reversed, hang on the overlap, and on giving electrons and holes the same relaxation time. r²SCAN can close a real gap.", "The bands have an overlap of 0.82 eV, against an overlap of 0.85 eV without spin–orbit coupling. A narrow gap or an overlap can change much with the method, and these results with it.", "Within 0.3 eV of their top, the valence bands have maxima at Z (one valley) and at Z (one valley, 0.08 eV lower). Valleys with a barrier of under 15 meV between them count as one.", "BoltzTraP2 interpolated the bands from 620 k-points that symmetry leaves distinct, and misses further points in and around the overlap by about 20 meV.", "If the real crystal has a gap, even HSE06 may leave it too narrow or closed, since the structure was relaxed without one, which can move the bonds that set it.", "The undoped values hang on the overlap, and the coefficient above all on the assumption that electrons and holes have the same relaxation time.", "No doping that was calculated gives the coefficient the carriers' own sign, so they have no power factor."]}, "run_times": {"this_property": ["r²SCAN+SOC single point with band energies, 4 runs (10 atoms, 196 k-points): from 16 s (bands at 26 k-points) to 1.7 min (bands at 252 k-points) on 16 vCPUs (AMD EPYC), summing to 4.1 min.", "BoltzTraP2, band interpolation and Boltzmann transport (10 atoms, 12 bands, 620 irreducible k-points): 10 s on 4 vCPUs (Intel Xeon).", "BoltzTraP2, band interpolation and search for valleys (10 atoms, 12 bands, 620 irreducible k-points): 8 s on 4 vCPUs (Intel Xeon).", "Together these used 67 vCPU-minutes."]}}